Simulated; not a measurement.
{"formula": "Mg2TiO4", "space_group": "Fd-3m", "property": "relaxed structure and formation energy", "method": {"name": "r²SCAN", "program": "dft", "known_error": "On oxides and halides in our tests, it missed measured formation enthalpies by 0.07 eV per atom and volumes by 1% on average. Its competing phases and elements may have used any of our builds. Put on one zero, their energies agreed within 0.13 meV per atom in nine of ten, but about one magnetic run in fifty ended in another state."}, "notes": ["A learned potential took the relaxation's first steps, and DFT finished it. No distortion of lower symmetry was looked for, except any that an order of spins or orbitals brings, so the crystal may be unstable against one.", "The hull is built from a list of measured and predicted phases of these elements, in the same method. Most of those were relaxed by a learned potential and then loosely by DFT, which in a few left the potential's cell as it was.", "In our tests the cohesive energies of 22 transition metals missed by 0.4 eV per atom on average, and a compound carries its elements' errors in proportion.", "The formation energy is relative to hcp Mg, ω-Ti (lower in r²SCAN than its usual form) and O₂ molecules.", "In a wide-gap oxide of Ti, V, Nb, Ta, Mo or W, the gap in r²SCAN is typically 0 to 15% below the measured edge of absorption, by our tests."], "values": {"formation_energy_eV_per_atom": -3.164, "energy_above_hull_meV_per_atom": 0, "cohesive_energy_eV_per_atom": 5.95, "band_gap_eV": 5.0, "gap_is_direct": true, "least_direct_gap_eV": 5.0, "density_g_per_cm3": 3.62, "volume_Å3_per_atom": 10.5, "magnetic_order": "none", "dimensions_of_bonding": 3, "is_polar": false, "nearest_neighbours_Å": {"Ti–O": 1.84, "Mg–O": 2.08}, "neighbours": {"Mg": "6 O at 2.08 Å [MgO₆ octahedron]", "Ti": "4 O at 1.84 Å [TiO₄ tetrahedron]", "O": "1 Ti at 1.84 Å and 3 Mg at 2.08 Å"}, "shortest_distances_of_other_pairs_Å": {"Mg–Mg": 2.96, "Mg–Ti": 3.47, "Ti–Ti": 3.63}, "lowest_mixture_of_other_formulas": [{"formula": "MgTiO3", "space_group": "R-3", "share_of_atoms": 0.714, "formation_energy_eV_per_atom": -3.241, "structure_is_from": "the Materials Project"}, {"formula": "MgO", "space_group": "Fm-3m", "share_of_atoms": 0.286, "formation_energy_eV_per_atom": -2.973, "structure_is_from": "the Materials Project"}], "energy_above_that_mixture_meV_per_atom": 0}, "measured": ["Measured: density 3.52 g/cm³ (293 K).", "Measured: density 3.52 g/cm³ (single crystal, synthetic octahedral crystals, specific gravity).", "Measured: density 3.53 g/cm³ (298 K).", "Measured: formation enthalpy -2164 kJ/mol (298 K)."], "structure": {"origin_choice": 2, "cell": {"a": 8.378}, "sites": [["Mg", "16c", 0, 0, 0], ["Ti", "8b", 0.375, 0.375, 0.375], ["O", "32e", 0.2482, 0.2482, 0.2482]], "relaxed_in": "r²SCAN", "before_relaxation": {"source": "a calculated one from the Open Quantum Materials Database", "space_group": "Fd-3m", "origin_choice": 2, "cell": {"a": 8.388}, "sites": [["Mg", "16c", 0, 0, 0], ["Ti", "8b", 0.375, 0.375, 0.375], ["O", "32e", 0.2472, 0.2472, 0.2472]]}}, "notes_on_the_results": {"notes": ["Through its 6 O, Mg shares edges with 6 Mg, and corners with 6 Ti. Through its 4 O, Ti shares corners with 12 Mg.", "Another structure of this formula, one from the Materials Project in space group P4_122, lies 5 meV per atom above the crystal, which counts as a tie, and its volume is about 2% larger.", "No moments survive from a start with parallel spins.", "The band gap is direct, at Γ. The valence bands are as high at X, to within 0.01 eV."]}, "run_times": {"relaxation_and_ground_state": ["The learned potential PET-MAD, first guess at the structure, which DFT may not use (14 atoms): 12 s on 4 vCPUs (AMD EPYC).", "r²SCAN single point, 2 runs (14 atoms): 4 s (7×7×7 k-mesh) and 5 s (4×4×4 k-mesh, spin-polarised) on 4 vCPUs (AMD EPYC).", "r²SCAN relaxation (14 atoms, 4×4×4 k-mesh, 6 steps): 9 s on 4 vCPUs (AMD EPYC).", "r²SCAN single point with band energies, 2 runs (14 atoms, 4×4×4 k-mesh): 5 s (bands at 32 k-points) and 6 s (bands at 19 k-points) on 4 vCPUs (AMD EPYC).", "Together these used 2.7 vCPU-minutes."]}}